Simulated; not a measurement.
{"formula": "Hg2AsCl2", "space_group": "C2/m", "property": "spin–orbit splittings at the band edges", "method": {"name": "r²SCAN with spin–orbit coupling", "program": "dft", "known_error": "In our tests on 11 semiconductors with no atom heavier than tellurium, r²SCAN's split-off energies were typically 5% under the measured ones (in Carrier and Wei, arXiv:cond-mat/0403409), while its gaps are usually too narrow, and its spin splittings have had only one test against measurement (Sakano et al., arXiv:1205.3005)."}, "notes": ["The bands, and so the gap, were made self-consistent with spin–orbit coupling, with no atom moved.", "The crystal has an inversion, which with time reversal keeps every level twofold, so no band's spins are split.", "Coordinates of k are in the reciprocal axes of the conventional cell.", "The remaining notes are on the crystal's structure and ground state.", "The gap in r²SCAN+rVV10 is typically 20 to 30% too narrow, by our tests."], "values": {"r²SCAN_gap_without_the_coupling_eV": 1.72, "r²SCAN_gap_with_the_coupling_eV": 1.71, "valence_top_at": "Γ", "conduction_bottom_at": "near k = (0.33, 0, −0.4)", "valence_spin_splitting_meV": 0, "valence_spin_splitting_coefficient_α_eV_Å": 0, "conduction_spin_splitting_meV": 0, "conduction_spin_splitting_coefficient_α_eV_Å": 0}, "structure": {"cell": {"a": 14.029, "b": 8.231, "c": 8.862, "beta": 97.2}, "sites": [["Hg", "4i", 0.2185, 0, 0.4793], ["Hg", "4i", 0.2775, 0, 0.9583], ["Hg", "8j", 0.0183, 0.247, 0.7561], ["As", "4i", 0.0423, 0, 0.3898], ["As", "4i", 0.4442, 0, 0.0919], ["Cl", "4i", 0.1103, 0, 0.0148], ["Cl", "4i", 0.3913, 0, 0.5198], ["Cl", "8j", 0.2313, 0.2247, 0.7389]], "relaxed_in": "r²SCAN+rVV10", "starting_structure": "a measured one from the Crystallography Open Database"}, "ground_state": {"method": "r²SCAN+rVV10", "program": "dft", "energy_above_hull_meV_per_atom": 0, "magnetic_order": "none"}, "notes_on_the_results": {"notes": ["Without the coupling, neither edge is a threefold level that lies clear of the other bands, so no split-off energy is given."]}, "run_times": {"this_property": ["r²SCAN single point (20 atoms, 18 k-points): 17 s on 4 vCPUs (AMD EPYC).", "r²SCAN single point (20 atoms, 72 k-points): 12 s on 16 vCPUs (AMD EPYC).", "r²SCAN single point with band energies, 2 runs (20 atoms, 18 k-points): 13 s (bands at 49 k-points) and 17 s (bands at 74 k-points) on 16 vCPUs (AMD EPYC).", "r²SCAN single point with band energies, 3 runs (20 atoms, 18 k-points): from 23 s (bands at 11 k-points) to 28 s (bands at 15 k-points) on 4 vCPUs (AMD EPYC), summing to 77 s.", "r²SCAN+SOC single point with band energies (20 atoms, 18 k-points, with a search for the band edges over many further k-points): 24 s on 16 vCPUs (AMD EPYC).", "Together these used 24 vCPU-minutes."]}}